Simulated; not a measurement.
{"material": "amorphous SiO₂/largely crystalline HfO₂ with an oxide layer of 75% Dy and 25% La", "family": "dipole layers between amorphous silica and largely crystalline hafnia", "design": {"dopant": "La", "codopant": "Dy", "share": 75}, "added_cations_1e14_per_cm2": {"Dy": 5.44, "La": 1.81}, "method": "Learned potentials made this structure. NEP89 quenched the two films, and PET-MAD relaxed them, and then, with every mass set to 25 u, melted the middle of the stack at 5000 K, held it at 3200 K for 4.5 ps, cooled it to 1400 K in 9 ps and then to 100 K, and relaxed it. r²SCAN in our DFT code at 500 eV (PAW, Γ point, dipole correction) then relaxed it for up to 12 steps, towards 0.12 eV/Å. Atoms tagged 0 stayed where the potentials put them, and those tagged 2 moved as one body. The undoped stacks' and crystalline oxides' values were calculated beforehand in our DFT code, with the same PAW files. A threshold shift is the vacuum step of a blank, which is the same stack with a layer of HfO₂, less this stack's. The learned potential is poor for open 4f shells, so it melted Y in place of Dy, and only the DFT relaxation tells the two apart. There Dy is trivalent, with its 4f electrons held in the core, so their levels are left out of the gap.", "check_against_measurements": "This method missed its check: for six elements, differences between mean shifts were 0.32 V off, where 0.25 was allowed and predicting no change gives 0.44. That supports a large change's direction, and not its size. The other quantities are unchecked. Measured with Dy alone, in other stacks: about −0.25 V from a 1 nm cap, of which an unknown share reached the interface (Van Elshocht et al., Journal of Vacuum Science and Technology B 27, 209, 2009).", "limits": "There is no silicon channel, gate metal or fixed charge, and the layer was put at the interface by hand. The potentials have no explicit long-range electrostatics. PET-MAD's energies favour large dipoles more than r²SCAN's do, so it probably exaggerates differences between layers. The slab's free faces can set its gap. The melt's height is fixed by an assumed volume for each oxide, which the added thickness mostly repeats.", "note": "This is one small glass. Its step scatters from glass to glass by 0.6 to 1.2 V, depending on the layer, so only the mean of many is a prediction. A state's shares are as our DFT code divides it among the atoms, and another division would give other shares.", "caution": "Some of these results are doubtful; see the notes after them.", "zero_of_the_shifts": "The blank only adds HfO₂ to HfO₂, which should shift nothing, yet its vacuum step lies 0.26 ± 0.05 V from that of the stack with no layer, for an unknown cause. So the zero of these shifts is unsure by about that much, and those from the blank were mostly more negative than the measured ones.", "threshold_shift_of_all_cells_V": {"mean": -0.403, "standard_error": 0.076, "cells": 128, "mean_from_the_stack_with_no_layer": -0.138}, "r2SCAN": {"vacuum_step_hafnia_less_silica_eV": -1.176, "slab_gap_eV": 4.022, "highest_filled_state_shares": {"O": 0.93, "Si": 0.01, "Hf": 0.02, "La": 0.01, "Dy": 0.04}, "lowest_empty_state_shares": {"O": 0.39, "Si": 0.0, "Hf": 0.6, "La": 0.0, "Dy": 0.0}, "threshold_shift_V": -0.212, "largest_force_left_eV_per_angstrom": 0.094, "dopants": {"Dy": {"effective_coordination_number": 4.94, "oxygen_bond_angstrom": 2.246, "share_of_its_oxygens_on_Si": 0.44, "share_of_its_oxygens_on_Hf": 0.59}, "La": {"effective_coordination_number": 5.41, "oxygen_bond_angstrom": 2.399, "share_of_its_oxygens_on_Si": 0.67, "share_of_its_oxygens_on_Hf": 0.22}}, "Si_O_Si_bridges": 40, "oxygens_on_one_Si": 16, "O_O_bonds": 0}, "structure_from_the_learned_potentials": {"cell_angstrom": [10.5, 10.5, 29.0], "elements": "O O O Si O O Si Si O O O O O O Si O O Si Si O O O Si O O Si Si Si Si O O O Si Si O O O O O O O O O Si O Si O O O O O O Si Si Si O Si O Si O Si O O Si O Si Si O O O O O O O Hf O O O Hf O O O Hf O O O O Hf Hf Hf O Hf Hf Hf O Hf Hf O Hf O Hf Hf O O O Hf Hf O O O O O Hf O O O Hf O O O Hf Hf O Hf O Hf Hf O O O O O O O O O Hf O O O O O O O O La O Dy Dy O La O O Dy O Dy O O O Dy O Dy O O", "tags": "00101011101100111000011000001111010101111000110011001100011111110000110021212221121112122211212111211121221221111212221222212111111222112222121211111111111111111111", "positions_angstrom": [[1.993, 1.491, 8.704], [4.124, 2.274, 7.308], [1.76, 9.339, 12.14], [9.264, 4.665, 5.783], [8.191, 9.773, 10.331], [5.684, 2.677, 5.276], [4.658, 9.853, 9.392], [3.24, 2.904, 11.334], [7.97, 1.502, 9.608], [8.797, 4.752, 7.338], [6.267, 6.423, 10.969], [0.662, 5.622, 9.261], [2.145, 7.383, 7.768], [10.11, 0.345, 8.46], [7.289, 5.199, 10.732], [9.981, 8.179, 12.534], [3.315, 3.33, 9.74], [0.971, 0.713, 7.697], [4.201, 2.12, 5.702], [4.209, 0.537, 5.34], [8.827, 8.846, 5.793], [2.63, 4.22, 12.179], [8.628, 0.141, 8.973], [0.707, 1.694, 6.414], [6.186, 9.282, 5.772], [2.077, 8.446, 6.535], [9.853, 7.606, 6.103], [4.667, 9.713, 6.16], [2.86, 10.498, 11.754], [4.186, 7.087, 12.306], [8.785, 5.825, 10.489], [6.797, 4.539, 9.277], [0.854, 7.152, 8.732], [9.991, 4.806, 10.054], [7.365, 2.613, 7.407], [7.664, 3.022, 14.773], [4.688, 10.034, 7.749], [3.289, 10.151, 10.207], [1.446, 6.592, 12.09], [0.782, 8.112, 10.038], [3.928, 10.39, 12.978], [10.065, 7.369, 7.729], [2.804, 2.816, 5.129], [7.881, 3.848, 8.325], [5.681, 0.41, 10.066], [7.622, 3.963, 16.08], [1.689, 9.894, 7.14], [1.978, 3.761, 7.406], [0.194, 4.248, 11.411], [7.122, 4.287, 12.02], [3.549, 8.567, 5.86], [7.71, 10.076, 7.796], [2.816, 6.446, 16.665], [1.207, 5.024, 12.432], [2.926, 2.761, 8.275], [8.186, 3.61, 5.11], [1.425, 3.113, 6.02], [5.053, 8.359, 9.894], [7.143, 0.605, 10.684], [7.328, 0.852, 12.214], [5.364, 7.693, 11.352], [5.286, 8.405, 15.918], [4.726, 2.792, 11.899], [0.825, 8.06, 11.686], [9.304, 6.249, 5.367], [7.235, 2.443, 5.785], [7.643, 9.903, 6.186], [7.726, 0.898, 5.494], [9.226, 3.584, 9.329], [2.345, 1.567, 11.673], [0.268, 4.088, 5.45], [0.856, 7.983, 5.551], [8.299, 4.907, 23.837], [9.362, 8.432, 20.242], [1.755, 3.154, 23.461], [10.405, 8.661, 16.312], [8.297, 1.408, 23.833], [0.284, 10.156, 22.076], [9.67, 8.405, 22.362], [6.982, 8.583, 19.5], [1.732, 5.183, 19.704], [0.282, 3.157, 22.074], [3.048, 6.773, 19.813], [1.203, 2.404, 15.911], [9.532, 4.772, 20.224], [3.006, 10.162, 21.878], [1.23, 6.099, 17.08], [1.756, 10.156, 23.464], [1.756, 6.654, 23.457], [7.006, 6.655, 23.465], [9.423, 1.394, 20.316], [3.019, 10.052, 19.748], [4.422, 8.407, 22.36], [8.59, 9.802, 16.11], [3.05, 8.407, 23.83], [8.162, 10.211, 19.753], [5.682, 4.761, 18.008], [6.125, 6.668, 18.379], [7.002, 3.155, 23.462], [9.38, 6.542, 18.323], [8.246, 3.027, 19.725], [0.159, 4.848, 18.511], [0.607, 1.406, 23.89], [4.814, 1.344, 16.083], [3.05, 4.905, 23.828], [9.67, 1.406, 22.362], [0.325, 1.472, 17.575], [5.859, 8.409, 23.89], [5.532, 3.154, 22.072], [4.296, 8.382, 20.229], [6.929, 1.407, 19.567], [7.534, 0.016, 14.607], [5.479, 8.512, 17.83], [3.008, 6.657, 21.874], [4.389, 3.468, 14.53], [5.534, 6.657, 22.075], [4.417, 1.405, 22.362], [0.609, 4.908, 23.887], [4.538, 2.978, 18.277], [8.258, 10.156, 21.879], [7.005, 10.156, 23.462], [9.668, 4.906, 22.362], [8.3, 8.406, 23.835], [5.753, 1.256, 17.794], [0.609, 8.403, 23.888], [3.08, 3.317, 19.738], [7.905, 6.739, 19.692], [6.939, 10.097, 17.404], [3.694, 1.437, 20.268], [7.092, 3.082, 17.446], [7.067, 4.727, 19.552], [8.256, 6.656, 21.879], [0.284, 6.655, 22.068], [5.858, 4.905, 23.887], [6.099, 8.641, 12.439], [1.566, 0.087, 18.441], [4.421, 4.905, 22.358], [5.856, 1.405, 23.888], [3.003, 3.151, 21.875], [3.048, 1.407, 23.838], [4.278, 4.986, 20.087], [8.254, 3.159, 21.878], [1.777, 8.31, 19.912], [5.536, 10.157, 22.069], [8.42, 8.065, 14.886], [5.784, 1.54, 13.885], [3.413, 7.471, 17.839], [0.223, 8.516, 18.438], [8.095, 9.195, 12.959], [6.476, 5.092, 16.158], [5.095, 4.867, 13.03], [9.659, 3.051, 18.248], [1.691, 3.002, 18.361], [4.189, 8.448, 14.101], [3.727, 5.113, 16.987], [9.96, 2.963, 14.69], [9.17, 4.592, 16.073], [9.624, 1.066, 15.943], [9.412, 10.306, 18.17], [10.124, 6.821, 15.244], [0.55, 4.856, 13.909], [3.288, 2.98, 16.24], [2.802, 7.04, 15.178], [4.499, 10.248, 18.376]]}, "structure_after_r2SCAN": {"cell_angstrom": [10.5, 10.5, 29.0], "elements": "O O O Si O O Si Si O O O O O O Si O O Si Si O O O Si O O Si Si Si Si O O O Si Si O O O O O O O O O Si O Si O O O O O O Si Si Si O Si O Si O Si O O Si O Si Si O O O O O O O Hf O O O Hf O O O Hf O O O O Hf Hf Hf O Hf Hf Hf O Hf Hf O Hf O Hf Hf O O O Hf Hf O O O O O Hf O O O Hf O O O Hf Hf O Hf O Hf Hf O O O O O O O O O Hf O O O O O O O O La O Dy Dy O La O O Dy O Dy O O O Dy O Dy O O", "tags": "00101011101100111000011000001111010101111000110011001100011111110000110021212221121112122211212111211121221221111212221222212111111222112222121211111111111111111111", "positions_angstrom": [[1.993, 1.491, 8.704], [4.124, 2.274, 7.308], [1.728, 9.446, 12.055], [9.264, 4.665, 5.783], [8.192, 9.819, 10.331], [5.684, 2.677, 5.276], [4.664, 9.874, 9.37], [3.333, 3.009, 11.29], [7.971, 1.531, 9.541], [8.797, 4.752, 7.338], [6.396, 6.521, 10.924], [0.72, 5.613, 9.229], [2.145, 7.383, 7.768], [10.11, 0.345, 8.46], [7.376, 5.27, 10.689], [10.078, 8.153, 12.638], [3.364, 3.378, 9.69], [0.971, 0.713, 7.697], [4.201, 2.12, 5.702], [4.209, 0.537, 5.34], [8.827, 8.846, 5.793], [2.709, 4.318, 12.095], [8.629, 0.151, 8.959], [0.707, 1.694, 6.414], [6.186, 9.282, 5.772], [2.077, 8.446, 6.535], [9.853, 7.606, 6.103], [4.667, 9.713, 6.16], [2.846, 10.595, 11.666], [4.276, 7.108, 12.253], [8.868, 5.881, 10.415], [6.826, 4.577, 9.277], [0.854, 7.152, 8.732], [10.039, 4.81, 10.018], [7.365, 2.613, 7.407], [7.555, 3.155, 14.596], [4.688, 10.034, 7.749], [3.281, 10.177, 10.148], [1.542, 6.657, 11.953], [0.712, 8.147, 10.014], [3.922, 10.487, 12.874], [10.065, 7.369, 7.729], [2.804, 2.816, 5.129], [7.881, 3.848, 8.325], [5.675, 0.437, 10.05], [7.555, 4.166, 15.843], [1.689, 9.894, 7.14], [1.978, 3.761, 7.406], [0.247, 4.283, 11.383], [7.265, 4.397, 12.006], [3.549, 8.567, 5.86], [7.71, 10.076, 7.796], [2.765, 6.662, 16.427], [1.296, 5.102, 12.349], [2.926, 2.761, 8.275], [8.186, 3.61, 5.11], [1.425, 3.113, 6.02], [5.057, 8.374, 9.838], [7.14, 0.679, 10.636], [7.379, 0.979, 12.142], [5.422, 7.734, 11.285], [5.315, 8.643, 15.743], [4.829, 2.889, 11.818], [0.858, 8.105, 11.652], [9.304, 6.249, 5.367], [7.235, 2.443, 5.785], [7.643, 9.903, 6.186], [7.726, 0.898, 5.494], [9.243, 3.59, 9.325], [2.398, 1.676, 11.596], [0.268, 4.088, 5.45], [0.856, 7.983, 5.551], [8.277, 5.171, 23.544], [9.354, 8.687, 19.952], [1.732, 3.418, 23.168], [10.418, 8.933, 15.994], [8.274, 1.672, 23.54], [0.261, 10.42, 21.783], [9.647, 8.669, 22.07], [6.945, 8.797, 19.311], [1.691, 5.443, 19.415], [0.259, 3.421, 21.781], [2.996, 7.024, 19.538], [1.123, 2.602, 15.676], [9.494, 5.045, 19.934], [2.984, 10.426, 21.585], [1.172, 6.38, 16.829], [1.733, 10.419, 23.171], [1.733, 6.918, 23.164], [6.984, 6.919, 23.172], [9.421, 1.652, 20.002], [2.958, 10.307, 19.473], [4.399, 8.671, 22.067], [8.562, 9.988, 15.928], [3.027, 8.671, 23.537], [8.129, 10.437, 19.466], [5.634, 5.01, 17.771], [6.155, 6.897, 18.073], [6.98, 3.418, 23.169], [9.341, 6.794, 18.039], [8.205, 3.28, 19.437], [0.116, 5.101, 18.224], [0.584, 1.67, 23.597], [4.758, 1.547, 15.93], [3.027, 5.168, 23.535], [9.647, 1.669, 22.069], [0.253, 1.701, 17.332], [5.836, 8.673, 23.597], [5.509, 3.418, 21.779], [4.269, 8.626, 19.926], [6.902, 1.661, 19.361], [7.478, 0.131, 14.449], [5.457, 8.749, 17.658], [2.986, 6.921, 21.581], [4.298, 3.595, 14.354], [5.512, 6.921, 21.782], [4.394, 1.668, 22.069], [0.586, 5.172, 23.594], [4.495, 3.228, 18.043], [8.235, 10.42, 21.586], [6.982, 10.419, 23.169], [9.645, 5.17, 22.07], [8.277, 8.669, 23.542], [5.681, 1.493, 17.637], [0.586, 8.667, 23.595], [3.033, 3.581, 19.465], [7.89, 6.961, 19.425], [6.93, 10.35, 17.283], [3.666, 1.696, 19.981], [7.054, 3.36, 17.261], [7.011, 4.977, 19.335], [8.234, 6.919, 21.586], [0.262, 6.919, 21.775], [5.835, 5.169, 23.594], [6.114, 8.754, 12.337], [1.54, 0.325, 18.149], [4.398, 5.169, 22.065], [5.833, 1.669, 23.595], [2.98, 3.415, 21.582], [3.026, 1.671, 23.545], [4.247, 5.255, 19.793], [8.231, 3.423, 21.585], [1.742, 8.566, 19.656], [5.513, 10.42, 21.776], [8.34, 8.209, 14.748], [5.73, 1.621, 13.756], [3.375, 7.705, 17.575], [0.221, 8.714, 18.138], [8.11, 9.307, 12.844], [6.36, 5.26, 15.842], [5.293, 5.003, 13.096], [9.611, 3.318, 17.954], [1.634, 3.239, 18.114], [4.21, 8.581, 13.954], [3.654, 5.323, 16.764], [9.879, 3.159, 14.451], [9.082, 4.802, 15.779], [9.54, 1.286, 15.722], [9.412, 10.5, 17.914], [10.162, 7.104, 14.878], [0.624, 5.0, 13.814], [3.199, 3.157, 16.049], [2.768, 7.237, 14.938], [4.444, 10.481, 18.136]]}, "notes_on_the_results": {"known_limit": "Where our DFT code holds a lanthanide's 4f shell in the core, it uses pslibrary's PAW files with an added f projector. That projector was set by agreement with VASP, so a repeat in VASP isn't wholly independent. "}, "run_times": ["melt and quench of 2 cells with the learned potential PET-MAD, 64 runs (164 atoms): 2,496 to 7,906 s each on 4 vCPUs (AMD EPYC, Intel Xeon).", "r²SCAN relaxation in our DFT code, 128 runs (164 atoms): 144 to 1,318 s each on 16 vCPUs (AMD EPYC, Intel Xeon).", "HSE06 single point in our DFT code, 4 runs (164 atoms): 440 to 667 s each on 16 vCPUs (AMD EPYC)."]}